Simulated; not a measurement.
{"formula": "Zr2Rh3Au", "space_group": "P-3m1", "property": "electric field gradients and quadrupole couplings", "method": {"name": "r²SCAN", "program": "dft", "known_error": "These runs use's own PAW data, which differ from the ground state's."}, "notes": ["The gradients are for atoms at rest. Vzz is the tensor's principal value of largest size. A coupling is the size of eQVzz/h, for the isotope's tabulated quadrupole moment Q (Stone, IAEA, INDC(NDS)-0833, 2021). A site's number counts its element's sites in the structure's order.", "Spin–orbit coupling is left out, which can move the gradients at and beside Au. In our tests it moved some heavy elements' by next to nothing, and Bi's in Bi₂Se₃ by over half."], "caution": "Some of these results are doubtful; see the notes after them.", "values": {"sites": {"Zr": {"Vzz_1e21_V_per_m2": 3.43, "asymmetry": 0.0, "isotope": "91Zr", "quadrupole_coupling_size_MHz": 14.6, "highest_NQR_line_MHz": 4.38}, "Rh1": {"Vzz_1e21_V_per_m2": -6.91, "asymmetry": 0.0}, "Rh2": {"Vzz_1e21_V_per_m2": 6.86, "asymmetry": 0.0}, "Au": {"Vzz_1e21_V_per_m2": -6.1, "asymmetry": 0.0, "Vzz_axis": "along c (towards a neighbouring Rh)", "isotope": "197Au", "quadrupole_coupling_size_MHz": 80.7, "highest_NQR_line_MHz": 40.4}}}, "structure": {"cell": {"a": 4.553, "c": 5.55}, "sites": [["Zr", "2d", "1/3", "2/3", 0.2044], ["Rh", "1a", 0, 0, 0], ["Rh", "2d", "1/3", "2/3", 0.7145], ["Au", "1b", 0, 0, 0.5]], "relaxed_in": "r²SCAN", "starting_structure": "a guess, made by putting other elements into another crystal's structure, and relaxing or resizing it with learned potentials"}, "ground_state": {"method": "r²SCAN", "program": "dft", "energy_above_hull_meV_per_atom": 0, "magnetic_order": "none"}, "notes_on_the_results": {"notes": ["By Löwdin's projections in the DFT code, Au's d orbitals hold 9.60 electrons, and dxy + dx²−y² − (dxz + dyz)/2 − dz² is 0.00, with z along the axis of Vzz. These counts move charge from anions to cations, so they compare only between sites with like neighbours, and to about 0.03 electron. A positive imbalance makes Vzz more positive, but uneven p orbitals, which aren't counted, often outweigh it.", "The gradient at Au is less sure than the known error says. Those of linear gold(I) were 11 to 38% too small, and those of square-planar gold(III) up to 1.9 mm/s off, most of all where the measured one is near zero.", "At Zr, Rh1 and Rh2, a coarser mesh of k-points may change the gradient by up to a quarter, or by 0.04 × 10²¹ V/m² where it is small."]}, "run_times": {"this_property": ["r²SCAN single point with electric field gradients (6 atoms, 3,888 k-points): 55 s on 4 vCPUs (Intel Xeon).", "r²SCAN single point with electric field gradients on a coarser k-mesh as a check (6 atoms, 2,304 k-points): 28 s on 4 vCPUs (Intel Xeon).", "r²SCAN single point (6 atoms, 972 k-points): 18 s on 4 vCPUs (AMD EPYC).", "Together these used 6.7 vCPU-minutes."]}}